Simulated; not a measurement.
{"series": "SiH2OCH3*, on the clean faces of conductors", "what_changes": "the face", "about": "These values are gathered from the members' own records, and the series may have further members that aren't given here. A pair of members is compared in the methods that have both. The methods disagree on it if two put it in opposite orders, each by more than any stated margin, and it's otherwise too close to tell if one is within that margin. Signs are counted likewise. A percentage is null where the mean size is within the margin. Agreement between methods doesn't show that they're right.", "quantities": [{"quantity": "the energy of CH4(g) + H2O(g) + SiH4(g) → SiH2OCH3* + 2.5 H2(g), in eV", "methods_and_checks": ["Plane-wave PAW DFT. rev-vdW-DF2 made the structures and vibrations, from starts that learned potentials proposed, and r²SCAN+rVV10, optB88-vdW and RPBE are single points on those structures. optB88-vdW is close kin to rev-vdW-DF2, so their agreement shows little, and RPBE has no dispersion, so it binds large fragments too weakly. A star marks what is adsorbed. Each fragment is alone in its cell on a clean face, where a film that grows is crowded and rough. Energies are electronic, with no zero-point energy unless they say so. Against 9 binding energies of H, O and small molecules on Ru, Rh and Ir, derived from measurements, the mean absolute error was 0.33 eV (29% of the mean size) in rev-vdW-DF2, 0.49 (43%) in r²SCAN+rVV10, 0.33 (29%) in optB88-vdW and 0.29 (25%) in RPBE. In rev-vdW-DF2, all of them were too strong. RPBE's error is mostly that of NH₃ and two alkanes, which it binds too weakly or not at all. In rev-vdW-DF2, 7 differences between them of over 0.2 eV (0.61 on average) were 25% off, and 100% had the right sign. So rev-vdW-DF2 missed our pass mark (0.2 eV and 25%, with differences under 50% off and 85% right in sign). Trends between faces are barely tested. No measured case had a halogen, a precursor or a large ligand, or was on Mo or a compound."], "members": [{"member": "HfSi(210)", "rev-vdW-DF2": -1.03, "r²SCAN+rVV10": -1.05, "optB88-vdW": -1.05, "RPBE": 0.15}, {"member": "NbSi₂(10-12)", "note": "It moves an atom of the slab by 1.21 Å, so it doesn't simply lie on the face as that was cut.", "rev-vdW-DF2": -0.85, "r²SCAN+rVV10": -0.79, "optB88-vdW": -0.85, "RPBE": 0.34}, {"member": "TaSi₂(10-12)", "note": "It moves an atom of the slab by 1.19 Å, so it doesn't simply lie on the face as that was cut.", "rev-vdW-DF2": -0.88, "r²SCAN+rVV10": -0.86, "optB88-vdW": -0.87, "RPBE": 0.32}, {"member": "ZrSi₂(021)", "rev-vdW-DF2": -0.93, "r²SCAN+rVV10": -0.96, "optB88-vdW": -1.0, "RPBE": 0.18}], "agreement": {"margin": 0.05, "all methods but RPBE": {"on_each_member's_sign": {"agree": 4, "disagree": 0}, "on_each_pair's_order": {"agree": 3, "disagree": 0, "too_close_to_tell": 3}}, "all methods": {"on_each_member's_sign": {"agree": 0, "disagree": 4}, "on_each_pair's_order": {"agree": 3, "disagree": 0, "too_close_to_tell": 3}}, "r²SCAN+rVV10 against rev-vdW-DF2": {"on_each_member's_sign": {"agree": 4, "disagree": 0}, "on_each_pair's_order": {"agree": 4, "disagree": 0, "too_close_to_tell": 2}, "mean_difference": 0.0075, "mean_absolute_difference_as_percent_of_the_mean_size": 3.5, "mean_absolute_difference_in_changes_between_members_as_percent_of_their_mean_size": 52.5}, "optB88-vdW against rev-vdW-DF2": {"on_each_member's_sign": {"agree": 4, "disagree": 0}, "on_each_pair's_order": {"agree": 3, "disagree": 0, "too_close_to_tell": 3}, "mean_difference": -0.02, "mean_absolute_difference_as_percent_of_the_mean_size": 2.7, "mean_absolute_difference_in_changes_between_members_as_percent_of_their_mean_size": 44.1}, "RPBE against rev-vdW-DF2": {"on_each_member's_sign": {"agree": 0, "disagree": 4}, "on_each_pair's_order": {"agree": 3, "disagree": 0, "too_close_to_tell": 3}, "mean_difference": 1.17, "mean_absolute_difference_as_percent_of_the_mean_size": 126.8, "mean_absolute_difference_in_changes_between_members_as_percent_of_their_mean_size": 47.5}}}]}